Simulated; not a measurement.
{"what": "The least recoil energy that knocks O off a surface, as in sputtering and in the ion step of plasma atomic layer etching", "surface": "Ir(111), with a quarter layer of O in fcc hollows (2×2)", "kick": "It's given to the O atom, along the outward normal.", "series": "Other records change the material, its ending, the modifier, its coverage, the kicked atoms or the angle.", "method": "Born–Oppenheimer molecular dynamics in plane-wave PAW DFT, with r²SCAN in VASP, a cutoff of 400 eV and no dipole correction. It has a shifted 2×2 mesh, Gaussian smearing of 0.2 eV, whose free energy it follows, and the PAW files Ir and O.", "search": "The kicked atoms are given one common velocity, and the rest start still, at 0 K. Velocity Verlet moves them on VASP's forces, with no thermostat and a time step that keeps each move under about 0.1 Å. As bonds stretch, the electrons are solved again from spin-polarised starts, and a lower state is taken. A trial near the threshold then goes back to about where that state became the lower. The energy that it still gains is added to the outward motion of the kicked atoms and their ligands. A trial ends once the leading atom has turned back, or has come clear, with whatever it carries, by 2.5 Å more than the covalent radii's sum and at least 4 Å, or by 0.8 Å less once it's over the whole slab and pulled by under 0.2 eV/Å. One that does neither in 1.6 ps or 700 steps, or that nears the slab's next image, counts as not leaving. One that is clear counts as leaving if it has energy to spare. That is its kinetic energy along the normal, less the binding that remains and the numerical drift of the total energy, of which a hot molecule, or one with atoms that weren't kicked, is charged only its rise's share. The binding comes from the slab and the fragment calculated apart, each neutral and as it stands. Kicks are tried until one that takes it off and one that doesn't lie within 6%. That assumes that a stronger kick never does less, which can fail where the atom runs into others or can take them with it. Where that seemed likely, a weaker kick was tried too.", "limits": "This is one site and one direction, and counts only the first flight. What leaves is taken to be neutral, and the electrons stay in their lowest state that was found. Their total spin is free to change, which a real flight may be too quick for, and would then cost more. There are no vibrations, which would spread the threshold, and no spin–orbit coupling, which would lower it for a heavy open-shell atom. It isn't the ion energy at which sputtering begins, since an ion passes on only part of its energy, and that has to be turned outwards.", "check_against_measurements": "Three thresholds in r²SCAN were checked against electron-beam damage. A threshold's largest part is the energy to free an atom, which was checked by 24 elements' cohesive energies, without zero-point or spin–orbit terms. In r²SCAN those are a mean of 0.36 eV (6%) off, and the differences between elements 0.51 eV (25%), of which 94% have the right sign. The three thresholds meet the marks that were set beforehand, but those differences miss theirs, of 20%, so a comparison between elemental solids is rough. Its bonds to other elements weren't checked.", "slab": "Ir₆₄O₄, over 102 Å². The slab was cut from the bulk crystal, with 4 atomic layers. The lowest 2 are held at the bulk's places. Its lattice is r²SCAN+rVV10's, from our DFT code. Its free atoms were relaxed in r²SCAN in VASP, to a largest force of 0.03 eV/Å.", "threshold_in_r²SCAN": {"eV": 4.83, "between_eV": [4.701, 4.96], "found": "where the spare energy vanishes, by interpolation", "the_O_leaves_just_above_it_as": "O", "ratio_to_the_frozen_removal_energy": 1.01}, "the_kicked_atoms": {"about": "In r²SCAN, before the kick. Bonds are judged by distance, up to 1.25 times the covalent radii's sum, but none is counted between a compound's cations, and only one for an H on a non-metal. Bader's charges scatter by about 0.1 e between like atoms.", "kicked_mass_Da": 16.0, "depth_of_the_O_under_the_highest_atom_Å": 0.0, "bonds_to_the_rest_Å": {"O–Ir": [2.04, 2.04, 2.04]}, "Bader_charges_e": {"the_kicked_O": -0.78, "mean_of_the_atoms_that_hold_it": {"Ir": 0.21}}}, "frozen_removal_energy": {"about": "The energy to take the kicked atoms far away with every atom frozen, theirs and the slab's, as single points on the r²SCAN structure. The slab and the free atoms are each neutral, and each the lowest that a few starting spins led to. The other methods start from r²SCAN's electronic states, and only rVV10 has long-range dispersion. Nothing relaxes, so it's more than a desorption energy.", "eV": {"r²SCAN": 4.79, "r²SCAN+rVV10": 4.91, "PBEsol": 5.52, "RPBE": 4.39}, "the_methods": "agree that it costs energy", "spread_eV": 1.13, "spread_%_of_r²SCAN's": 23.6, "moments_in_r²SCAN_μB": {"free O": 2, "the slab that is left": 0.0}}, "trials_in_r²SCAN": [{"kick_eV": 4.701, "outcome": "O comes clear, but would fall back", "after_fs": 104, "steps_calculated": 52, "highest_rise_Å": 2.36, "kinetic_energy_along_the_normal_eV": 0.03, "binding_that_remains_eV": 0.12, "spare_eV": -0.13, "gained_by_changes_of_spin_state_eV": 0.08, "drift_of_the_total_energy_%_of_the_kick": 0.7}, {"kick_eV": 4.96, "outcome": "O leaves", "after_fs": 68, "steps_calculated": 36, "highest_rise_Å": 2.41, "kinetic_energy_along_the_normal_eV": 0.33, "binding_that_remains_eV": 0.12, "spare_eV": 0.13, "gained_by_changes_of_spin_state_eV": 0.03, "drift_of_the_total_energy_%_of_the_kick": 1.6}, {"kick_eV": 7.01, "outcome": "O leaves", "after_fs": 37, "steps_calculated": 32, "highest_rise_Å": 2.4, "kinetic_energy_along_the_normal_eV": 2.24, "binding_that_remains_eV": 0.12, "spare_eV": 2.19, "gained_by_changes_of_spin_state_eV": 0.04, "drift_of_the_total_energy_%_of_the_kick": -1.0}], "the_slowest_flight_that_left": {"about": "In r²SCAN, after the kick of 4.96 eV. The rise, the kinetic energy and the pull are along the normal, for the centre of mass of the kicked atoms with any ligands that hung on them, less any that have broken away. Their moment is that within the PAW spheres, which hold only part of it.", "columns": ["fs", "rise_Å", "kinetic_energy_eV", "the_cell's_potential_energy_eV", "pull_back_eV_per_Å", "moment_μB"], "rows": [[7.31, 0.53, 3.53, 1.44, 4.27, 0.0], [17.17, 1.05, 1.47, 3.48, 2.89, 1.03], [32.47, 1.58, 0.69, 4.22, 0.87, 1.36], [50.47, 2.03, 0.43, 4.42, 0.4, 1.46]], "hardest_pull_eV_per_Å": 4.43, "at_a_rise_of_Å": 0.62, "as_O_comes_clear": {"angle_from_the_normal_deg": 5, "kinetic_energy_of_its_sideways_motion_eV": 0.0, "kinetic_energy_of_the_slab_eV": 0.18, "largest_move_of_an_atom_of_the_slab_Å": 0.1}}, "least_energy_of_a_particle_that_could_give_the_kick": {"about": "By the kinematics of one elastic head-on collision, from the r²SCAN threshold. They hold only for one direct hit from behind the atom, as by an electron that has crossed a thin foil, and aren't thresholds for a plasma's ions.", "an_ion_eV": {"He": 7.54, "Ne": 4.89, "Ar": 5.91, "Kr": 8.97, "Xe": 12.5}, "an_electron_keV": 34.1}, "tests_of_the_method": {"The frozen removal energy in r²SCAN on a shifted 3×3 mesh": {"eV": 4.79, "difference_eV": 0.0, "difference_%": -0.1}, "The frozen removal energy in r²SCAN with harder or semicore PAW files at 600 eV": {"eV": 4.84, "difference_eV": 0.04, "difference_%": 0.9}}, "structure": {"about": "In Å, with atoms counted from 0.", "cell": [[10.844, 0.0, 0.0], [-5.422, 9.391, 0.0], [0.0, 0.0, 21.8]], "symbols": ["Ir", "Ir", "Ir", "Ir", "Ir", "Ir", "Ir", "Ir", "Ir", "Ir", "Ir", "Ir", "Ir", "Ir", "Ir", "Ir", "Ir", "Ir", "Ir", "Ir", "Ir", "Ir", "Ir", "Ir", "Ir", "Ir", "Ir", "Ir", "Ir", "Ir", "Ir", "Ir", "Ir", "Ir", "Ir", "Ir", "Ir", "Ir", "Ir", "Ir", "Ir", "Ir", "Ir", "Ir", "Ir", "Ir", "Ir", "Ir", "Ir", "Ir", "Ir", "Ir", "Ir", "Ir", "Ir", "Ir", "Ir", "Ir", "Ir", "Ir", "Ir", "Ir", "Ir", "Ir", "O", "O", "O", "O"], "positions": [[-4.066, 8.608, 2.0], [0.0, 1.565, 2.0], [-1.356, 3.913, 2.0], [-2.711, 6.261, 2.0], [-1.356, 8.608, 2.0], [2.711, 1.565, 2.0], [1.356, 3.913, 2.0], [0.0, 6.261, 2.0], [1.356, 8.608, 2.0], [5.422, 1.565, 2.0], [4.066, 3.913, 2.0], [2.711, 6.261, 2.0], [4.066, 8.608, 2.0], [8.133, 1.565, 2.0], [6.777, 3.913, 2.0], [5.422, 6.261, 2.0], [-2.711, 7.826, 4.214], [1.356, 0.783, 4.214], [0.0, 3.13, 4.214], [-1.356, 5.478, 4.214], [0.0, 7.826, 4.214], [4.066, 0.783, 4.214], [2.711, 3.13, 4.214], [1.356, 5.478, 4.214], [2.711, 7.826, 4.214], [6.777, 0.783, 4.214], [5.422, 3.13, 4.214], [4.066, 5.478, 4.214], [5.422, 7.826, 4.214], [9.488, 0.783, 4.214], [8.133, 3.13, 4.214], [6.777, 5.478, 4.214], [-1.35, 7.04, 6.419], [-2.708, 9.386, 6.404], [1.361, 2.344, 6.419], [0.003, 4.69, 6.404], [1.362, 7.043, 6.404], [0.009, 9.386, 6.399], [4.073, 2.347, 6.404], [2.72, 4.69, 6.399], [4.072, 7.04, 6.419], [2.714, 9.386, 6.404], [6.783, 2.344, 6.419], [5.425, 4.69, 6.404], [-4.06, 7.043, 6.404], [-5.412, 9.386, 6.399], [-1.349, 2.348, 6.404], [-2.702, 4.69, 6.399], [-0.057, 6.293, 8.668], [-1.355, 8.545, 8.664], [2.654, 1.598, 8.668], [1.356, 3.849, 8.664], [2.766, 6.291, 8.664], [1.357, 8.607, 8.594], [5.477, 1.596, 8.664], [4.068, 3.912, 8.594], [5.365, 6.294, 8.668], [4.067, 8.545, 8.664], [8.075, 1.598, 8.668], [6.778, 3.849, 8.664], [-2.656, 6.291, 8.664], [-4.065, 8.607, 8.594], [0.055, 1.596, 8.664], [-1.354, 3.912, 8.594], [1.356, 5.478, 9.887], [4.066, 0.782, 9.887], [6.777, 5.478, 9.887], [9.488, 0.783, 9.887]], "held_atoms": [0, 1, 2, 3, 4, 5, 6, 7, 8, 9, 10, 11, 12, 13, 14, 15, 16, 17, 18, 19, 20, 21, 22, 23, 24, 25, 26, 27, 28, 29, 30, 31], "kicked_atoms": [64], "direction_of_the_kick": [0, 0, 1], "moves_of_over_0.2_Å_by_the_end_of_the_trial_at_4.96_eV": {"O 64": [-0.05, 0.03, 2.41]}}, "run_times": ["r²SCAN relaxation in VASP (68 atoms): 2,366 s on 32 vCPUs (Intel Xeon).", "single point in VASP (r²SCAN), 9 runs (67 to 68 atoms): 450 to 1,778 s each on 32 vCPUs (AMD EPYC, Intel Xeon).", "single points of a free atom or molecule in VASP, in several spin states (r²SCAN), 2 runs (1 atoms): 37 to 46 s each on 16 vCPUs (AMD EPYC).", "a leg of a r²SCAN trajectory in VASP, 11 runs (68 atoms): 4,844 to 9,582 s each on 32 vCPUs (AMD EPYC).", "single points in VASP (r²SCAN, r²SCAN+rVV10, PBEsol, RPBE), 2 runs (67 to 68 atoms): 572 to 634 s each on 32 vCPUs (AMD EPYC).", "single points of a free atom or molecule in VASP, in several spin states (r²SCAN, r²SCAN+rVV10, PBEsol, RPBE) (1 atoms): 45 s on 16 vCPUs (AMD EPYC).", "r²SCAN single point in VASP, with Bader's charges by critic2 (68 atoms): 581 s on 32 vCPUs (AMD EPYC)."]}